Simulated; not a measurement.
{"formula": "NbZnAl2", "space_group": "I-4m2", "property": "Bader charges", "method": {"name": "r²SCAN, with Bader's analysis of the density", "program": "our DFT code", "known_error": "In our tests on over 100 crystals, our DFT code's and VASP's mean charges of an element differed by 0.01 e in the median, and by about 0.3 e at most, in perchlorates, where our DFT code's match a calculation with all the electrons."}, "notes": ["A Bader charge is not an oxidation state: in a salt it's usually smaller, and in an alloy it also counts how the atoms share the space.", "Our own script averages the atoms' charges, and gives any maximum of the density on a bond between two like atoms of a non-metal or metalloid to those atoms.", "Electrons between the atoms, as in an electride, count as an atom's unless the density has a maximum there."], "values": {"mean_charges_e": {"Nb": -0.15, "Zn": -0.75, "Al": 0.45}, "mean_basin_volumes_Å3": {"Nb": 19.4, "Zn": 17.0, "Al": 13.0}}, "structure": {"cell": {"a": 3.765, "c": 8.807}, "sites": [["Nb", "2a", 0, 0, 0], ["Zn", "2c", 0, 0.5, 0.25], ["Al", "2b", 0, 0, 0.5], ["Al", "2d", 0, 0.5, 0.75]], "relaxed_in": "r²SCAN", "starting_structure": "a calculated one from the Alexandria database"}, "ground_state": {"method": "r²SCAN", "program": "our DFT code", "energy_above_hull_meV_per_atom": 95, "magnetic_order": "none"}, "run_times": {"this_property": ["Our DFT code, r²SCAN single point with Bader charges (4 atoms, 3,888 k-points): 38 s on 4 vCPUs (Intel Xeon)."]}}